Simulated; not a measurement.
{"formula": "LaEuI4", "space_group": "C2/c", "property": "lattice thermal conductivity", "of": {"temperature_K": 600}, "method": {"name": "the phonons' Boltzmann equation with three-phonon, four-phonon and isotope scattering but none by spins, and wave-like tunnelling between branches, on forces from r²SCAN+rVV10", "program": "The DFT code, phono3py 4.13 and FourPhonon 1.3, with our own scripts for the force constants", "known_error": "In our test of r²SCAN near 300 K on 7 crystals with such strongly damped phonons, it was typically a factor of 1.4 from the measured value, and mostly too low. None of those was a metal or a magnet, or held hydrogen."}, "notes": ["The conductivity is a mean over directions, for the perfect lattice as it is at 0 K, whether or not that survives to this temperature.", "The strongest bonds set the cubic forces' share, which says little of a loosely held atom.", "The carriers' medians are weighted by the heat that each mode carries, and that of the free path needn't be the product of the other two. These medians follow whichever modes still carry the heat, so more scattering can raise them.", "Branches are counted from the lowest at each wavevector.", "The phonons' mesh has 770 wavevectors, and a listed mode's share of the heat is that of all its equivalent wavevectors together. The modes nearest Γ also stand for the longer waves that the mesh misses, so their shares, and those of the lowest frequencies, depend on the mesh.", "Tunnelling between branches is in the conductivity, and is left out of the shares of the heat and of the medians.", "An element's sites are numbered in the order in which the structure lists them.", "The heat capacity and the diffusivity too are the vibrations' alone.", "Wavevectors q are in the reciprocal axes of the conventional cell. After ≡ comes the shortest equivalent one.", "The values leave out spin–orbit coupling.", "The remaining notes are on the crystal's structure and ground state.", "r²SCAN can make the volume of a compound of divalent Eu 5% too small.", "r²SCAN puts europium's filled 4f states too high, so the real gap may be much wider than r²SCAN's. The ground state leaves out spin–orbit coupling, which may narrow or close its gap.", "r²SCAN+rVV10 can choose the wrong magnetic order, or give one to a crystal that really has none."], "caution": "Some of these results are doubtful; see the notes after them.", "values": {"conductivity_W_per_m_K": 0.42, "conductivity_by_axis_W_per_m_K": {"a": 0.5, "b": 0.32, "c": 0.45}, "principal_conductivities_W_per_m_K": [0.32, 0.44, 0.5], "isotopically_pure_conductivity_W_per_m_K": 0.42, "conductivity_in_100_nm_grains_W_per_m_K": 0.39, "conductivity_by_axis_within_one_100_nm_grain_W_per_m_K": {"a": 0.46, "b": 0.29, "c": 0.41}, "frequency_below_which_heat_is_carried_in_100_nm_grains_cm-1": {"50%": 29, "90%": 83}, "percent_of_heat_by_the_lowest_three_branches_in_100_nm_grains": 69, "lattice_thermal_diffusivity_mm2_per_s": 0.39, "isochoric_heat_capacity_MJ_per_m3_K": 1.08, "heat_carriers": {"median_free_path_nm": 6.3, "median_speed_km_per_s": 1.5, "median_lifetime_ps": 3.7, "percent_of_heat_capacity_that_carries_half_the_heat": 1.2}, "frequency_below_which_heat_is_carried_cm-1": {"50%": 26, "90%": 80}, "percent_of_heat_by_frequency_cm-1": {"0 to 20": 37, "20 to 40": 35, "40 to 60": 11, "60 to 80": 8, "80 to 100": 5, "100 to 120": 3, "over 120": 3}, "percent_of_heat_by_branch": {"1": 23, "2": 25, "3": 24, "4": 3, "5": 2, "6": 1, "7 to 36": 22}, "modes_that_carry_the_most_heat": [{"branch": 3, "at": "q = (1/7, 0, −1/11)", "equivalent_wavevectors": 2, "frequency_cm-1": 15, "speed_km_per_s": 3.0, "lifetime_ps": 17, "percent_of_heat": 2.4}, {"branch": 2, "at": "q = (0, 0, 1/11)", "equivalent_wavevectors": 2, "frequency_cm-1": 8, "speed_km_per_s": 1.6, "lifetime_ps": 55, "percent_of_heat": 2.1}, {"branch": 3, "at": "q = (0, 0, 1/11)", "equivalent_wavevectors": 2, "frequency_cm-1": 15, "speed_km_per_s": 3.0, "lifetime_ps": 14, "percent_of_heat": 1.8}, {"branch": 3, "at": "q = (1/7, 0, 0)", "equivalent_wavevectors": 2, "frequency_cm-1": 17, "speed_km_per_s": 2.9, "lifetime_ps": 14, "percent_of_heat": 1.8}, {"branch": 2, "at": "q = (1/7, 0, −1/11)", "equivalent_wavevectors": 2, "frequency_cm-1": 9, "speed_km_per_s": 1.9, "lifetime_ps": 30, "percent_of_heat": 1.7}, {"branch": 3, "at": "q = (1/7, 1/5, 0)", "equivalent_wavevectors": 4, "frequency_cm-1": 19, "speed_km_per_s": 2.5, "lifetime_ps": 9.6, "percent_of_heat": 1.6}, {"branch": 3, "at": "q = (1/7, 1/5, −1/11)", "equivalent_wavevectors": 4, "frequency_cm-1": 18, "speed_km_per_s": 2.6, "lifetime_ps": 9.2, "percent_of_heat": 1.6}, {"branch": 3, "at": "q = (0, 1/5, 0)", "equivalent_wavevectors": 2, "frequency_cm-1": 13, "speed_km_per_s": 2.9, "lifetime_ps": 13, "percent_of_heat": 1.6}], "heat_capacity_weighted_anharmonic_linewidth_percent_of_frequency": 6.7, "cubic_forces_at_classical_thermal_displacements_percent_of_harmonic": 30, "four_phonon_percent_of_heat_carrying_phonons_scattering": 12, "tunnelling_percent_of_conductivity": 33}, "structure": {"cell": {"a": 10.196, "b": 14.754, "c": 7.452, "beta": 125.15}, "sites": [["La", "4e", 0, 0.0003, 0.25], ["Eu", "4e", 0, 0.6348, 0.25], ["I", "8f", 0.1248, 0.1803, 0.0926], ["I", "8f", 0.1912, 0.4377, 0.2597]], "relaxed_in": "r²SCAN+rVV10", "starting_structure": "a measured one from the Crystallography Open Database"}, "ground_state": {"method": "r²SCAN+rVV10", "program": "dft", "energy_above_hull_meV_per_atom": 0, "magnetic_order": "antiferromagnetic"}, "notes_on_the_results": {"notes": ["The force constants were fitted to the forces in 58 randomly displaced supercells, without the long-range forces of Born charges, which couldn't be calculated.", "The direction of the lowest principal value lies along b.", "The forces are those of the antiferromagnetic state that was calculated, at 0 K. Its spins then have less symmetry than the crystal, so the fit averages the force constants over their domains, and misses the harmonic forces by 1.3%. Heat that the spins carry is left out, and so is their scattering of phonons. That scattering would lower the lattice's part, above all where the spins are disordered. In our test at 300 K, MnF₂, MnO and MnTe, and NiO and Fe₂O₃ with a U, came out at 0.7 to 1.4 times their measured conductivities, but Cr₂O₃ at 3.4 times.", "The conductivity would be 11% higher without four-phonon scattering, and unchanged in the relaxation-time approximation.", "Our own correction for the longest sound waves, which phono3py's mesh samples poorly, gives 8% of the conductivity.", "The grains' walls are taken to scatter every phonon. The conductivity in grains includes 0.14 W/(m K) of tunnelling, which was calculated again with the walls' scattering added to the modes' widths. The values by axis within one grain include tunnelling.", "Tunnelling isn't calculated again for the mean values without four-phonon scattering and with one isotope of each element, but is held at 0.14 W/(m K).", "By the fitted force constants, the lowest optical mode at Γ is 43 cm⁻¹, with 67% of its kinetic energy on I (53% on I1 and 14% on I2) and 32% on Eu; and the lowest mode of the waves that double the cell, at the zone-boundary point q = (1, 0, 0) ≡ (0, 1, 0), is 18 cm⁻¹, moving the atoms mostly along a, with 64% of its kinetic energy on I (42% on I2 and 21% on I1), 21% on La and 15% on Eu. Under 40 cm⁻¹ the fit can be off by tens of cm⁻¹, and can hide a weak instability. A mode can be low because its atoms are heavy, so these shares needn't show which atom is held most loosely.", "At 600 K its phonons are strongly damped. Heat then also shifts their frequencies, which is left out, and can change the value by a third or more.", "The fitted force constants give no imaginary phonon.", "Its harmonic spectrum, by frozen waves, isn't settled, since in the runs for the forces the crystal didn't keep the energy or the gap with which it relaxed. So its stability isn't known, and the same may have spoilt the numbers here."]}, "run_times": {"this_property": ["Drawing of randomly displaced supercells: 2 s on 4 vCPUs (AMD EPYC).", "r²SCAN+rVV10 single point, 62 runs (spin-polarised): from 66 s (72 atoms, 2 k-points) to 24 min (120 atoms, 3 k-points) on 16 vCPUs (AMD EPYC), summing to 5.8 h.", "PBEsol+U single point, 2 runs (24 atoms, spin-polarised): 20 s (12 k-points) and 56 s (64 k-points) on 16 vCPUs (AMD EPYC).", "PBEsol+U single point, 2 runs (24 atoms, 8 k-points, spin-polarised, light settings): 45 to 75 s each on 4 vCPUs (AMD EPYC).", "PBEsol+U relaxation, 3 runs (24 atoms, spin-polarised): from 76 s (24 k-points, 6 steps) to 2.8 min (120 k-points, 3 steps) on 16 vCPUs (AMD EPYC), summing to 6.2 min.", "PBEsol+U search for the lowest filling of the orbitals (24 atoms, 4 k-points, spin-polarised, light settings): 39 s on 4 vCPUs (AMD EPYC).", "PBEsol+U single point with band energies, 3 runs (24 atoms, 120 k-points, spin-polarised): from 2.0 min (bands at 29 k-points) to 4.9 min (bands at 169 k-points) on 16 vCPUs (AMD EPYC), summing to 9.3 min.", "phono3py and FourPhonon, phonon Boltzmann transport with three-phonon scattering and randomly sampled four-phonon processes, after a fit of force constants to given forces (12 atoms, 770 three-phonon q-points): 5.5 min on 16 vCPUs (AMD EPYC).", "Together these used 99 vCPU-hours."]}}